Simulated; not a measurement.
{"material": "amorphous As₄₇Ge₁₃Se₄₀", "nominal_atomic_percent": {"As": 47.0, "Ge": 13.0, "Se": 40.0}, "how_its_cells_were_made": "A learned potential (a NEP) cooled 6 melts of about 100 atoms (starting temperature 1200 K) at 0.7 K/ps, under 0.3 GPa, and another, PET-MAD, annealed them. VASP, in r²SCAN+rVV10 without spin, then relaxed each glass's atoms and volume at 0 K. The melts were cooled under a load, which was chosen to bring six trial glasses near their measured densities. So fast a quench leaves more disorder than a real glass has, and the composition may really crystallise or unmix.", "cell": "Number 3 of 6. One cell's values scatter about the glass's.", "atoms_in_the_cell": {"As": 46, "Ge": 13, "Se": 39}, "structure": {"method": "A learned potential's quench, last relaxed in r²SCAN+rVV10 by our DFT code.", "cubic_cell_side_angstrom": 14.056, "positions_angstrom": {"As": [[1.16, 0.06, 3.58], [9.93, 7.89, 0.55], [11.67, 0.73, 12.67], [13.47, 12.09, 1.11], [8.38, 5.06, 8.66], [3.8, 8.91, 8.32], [8.6, 2.18, 13.8], [8.41, 6.28, 1.64], [0.78, 11.96, 10.77], [6.03, 8.02, 13.02], [11.2, 3.92, 10.11], [13.53, 8.2, 1.05], [9.36, 13.96, 13.06], [12.14, 12.9, 5.21], [0.61, 9.95, 9.26], [10.88, 3.02, 13.31], [1.32, 7.06, 2.27], [6.5, 5.84, 0.12], [8.46, 12.4, 7.8], [13.35, 8.12, 5.72], [3.56, 2.98, 3.71], [5.62, 7.26, 8.74], [12.71, 11.27, 3.37], [7.15, 11.57, 11.23], [0.29, 3.35, 12.45], [7.65, 3.53, 11.95], [12.89, 6.09, 14.03], [4.76, 4.99, 9.0], [2.11, 9.38, 2.73], [0.22, 2.37, 3.7], [10.61, 9.92, 3.07], [6.18, 11.37, 2.21], [11.73, 3.7, 1.51], [8.3, 13.78, 10.83], [0.4, 13.51, 5.84], [11.85, 2.76, 8.01], [13.38, 4.68, 7.21], [6.8, 10.93, 8.91], [4.41, 5.71, 5.34], [2.58, 8.97, 10.51], [8.86, 2.91, 9.84], [13.65, 2.23, 1.36], [0.7, 5.91, 12.39], [4.88, 12.39, 8.17], [8.47, 5.02, 4.77], [3.36, 0.65, 4.6]], "Ge": [[0.73, 2.99, 10.1], [12.3, 0.21, 0.95], [13.54, 10.4, 12.22], [10.65, 2.22, 3.11], [3.77, 3.08, 11.62], [0.44, 9.92, 4.47], [11.02, 8.1, 4.88], [7.02, 0.13, 6.29], [5.28, 8.02, 2.5], [8.14, 9.23, 13.55], [9.76, 10.75, 6.54], [4.76, 0.16, 2.63], [2.98, 5.41, 7.32]], "Se": [[7.61, 8.16, 3.0], [8.99, 10.02, 11.46], [5.71, 12.12, 5.91], [10.79, 5.77, 4.35], [12.73, 9.08, 10.4], [10.33, 0.02, 2.28], [8.44, 2.9, 3.59], [4.62, 9.16, 0.5], [1.97, 7.58, 7.49], [3.94, 8.88, 4.25], [1.46, 3.66, 6.59], [6.99, 13.54, 3.04], [4.99, 5.74, 1.96], [13.44, 1.34, 9.05], [11.77, 11.17, 13.68], [5.85, 1.93, 11.91], [6.15, 7.01, 6.39], [10.6, 6.01, 9.06], [2.89, 2.17, 9.61], [8.71, 3.66, 6.75], [4.2, 12.43, 1.21], [4.81, 2.33, 1.72], [2.28, 2.48, 13.37], [0.12, 6.37, 4.32], [9.53, 8.42, 6.74], [5.23, 3.42, 5.41], [1.58, 11.42, 5.95], [10.94, 6.78, 12.74], [10.09, 12.96, 9.46], [3.01, 11.26, 11.32], [2.45, 5.95, 13.91], [5.77, 0.55, 8.37], [9.17, 11.32, 4.31], [3.84, 5.44, 11.24], [12.24, 2.09, 4.96], [0.08, 5.21, 9.41], [7.92, 11.38, 0.54], [1.03, 9.19, 13.54], [12.09, 11.15, 6.88]]}}, "density": {"method": "The volume that VASP's r²SCAN+rVV10 gave after the learned potential's quench.", "known_error": "It was about 4% under the measured density in 32 chalcogenide glasses and films.", "g_per_cm3": 4.47}, "thermal_conductivity": {"method": "Calculated by the harmonic theory of Allen and Feldman, in r²SCAN+rVV10 without spin, by our plane-wave PAW DFT code. That relaxed the cell's atoms again at its volume, to 0.003 eV/Å, and found its force constants by perturbation theory, at 300 eV and Γ. They were interpolated to 4×4×4 wavevectors, with the long-ranged forces of the Born charges. A mode's diffusivity sums its couplings to the others by the heat flux, and we gave that sum's delta function a Gaussian's standard deviation of 0.45 meV, which is four spacings of the lower half of the modes. The modes have Bose–Einstein statistics, and the structure is frozen at every temperature. Anharmonicity, the long free paths of sound waves, any electrons' heat and a film's interfaces are left out.", "known_error": "It usually reads low, and it failed its check on changes. For about 35 chalcogenide glasses and films at room temperature, it gave a median of about 0.75 of the measured value, and 0.6 to 1.15 for eight in ten. Most bulk selenides read about 0.7, as did Ge₂Sb₂Te₅, the best-measured film, while one laboratory's films and two Te-rich glasses mostly read high. It followed the changes among bulk Ge–Ga–Se glasses, but among like tellurides it did worse than assuming none. Other temperatures are unchecked, and many such glasses soften or crystallise below 600 K.", "at_300_k_w_per_m_k": 0.14, "along_x_y_and_z_at_300_k_w_per_m_k": [0.138, 0.122, 0.16], "by_temperature_w_per_m_k": {"100 K": 0.126, "150 K": 0.134, "200 K": 0.137, "250 K": 0.139, "300 K": 0.14, "400 K": 0.141, "500 K": 0.142, "600 K": 0.142}}, "dielectric_response": {"method": "Perturbation theory in r²SCAN+rVV10 by our DFT code, on one shifted k-point, with the ions' part from the harmonic modes at Γ. One soft mode can dominate that part in a cell.", "known_error": "These weren't checked against measurements, and defect levels in a quenched cell's gap can inflate them. In 99 chalcogenide cells the electronic constant was a median 6% above that of a method in VASP, and the static one 9%.", "electronic_dielectric_constant": 8.6, "static_dielectric_constant": 11.4, "mean_born_charges_e": {"As": 0.51, "Ge": 2.02, "Se": -1.27}}, "run_times": ["r²SCAN+rVV10 relaxation, perturbation theory with a field and Allen–Feldman sums in our DFT code (98 atoms): 969 s on 16 vCPUs (AMD EPYC)."]}